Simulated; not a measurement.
{"formula": "Rh4Ir5", "space_group": "I4/mmm", "property": "orbital make-up of the electronic states", "method": {"name": "r²SCAN, with Löwdin's projections of the states", "program": "our DFT code", "known_error": "In our tests on 61 crystals, our DFT code and VASP agreed within 0.05 eV on a centre and 1 point on a share nine times in ten, but another choice of orbitals often changes a share by 10 to 60% of itself, and typically moves a centre by 0.1 eV, or by 0.3 for an early metal's d and 0.7 for a metal's p."}, "notes": ["Our DFT code projects the states on free atoms' orbitals, made orthogonal by Löwdin's method, and our own script averages over energy, so counts and shares are approximate.", "A shell's centre is the mean energy of the middle 80% of its filled states, over all its element's atoms, and its marks are the means around their 10% and 90% points. Its count includes its share of the bonds, so a formally empty shell has one too.", "Energies are from the Fermi level, and states are counted down to −12 eV. A shell may have gaps between its marks, so its centre is a mean and needn't be a level. Weight in a distant band can pull a mark far out, and the centre too.", "Densities of states are of both spins, and are converged to about 5%, except beside narrow peaks and in dips. Those at the Fermi level are averaged over about 0.1 eV, so beside a steep edge they take in its tail.", "The rest of the states lies in shells that aren't named, such as most elements' outer s, or in no orbital, as between the atoms. Most metals' empty p shells aren't projected on, so their neighbours' counts and shares take in part of that weight.", "These states are calculated without spin–orbit coupling, which would split Ir 5d."], "values": {"filled_shells": {"Rh 4d": {"electrons_per_atom": 8.1, "centre_eV": -3.29, "lower_mark_eV": -6.1, "upper_mark_eV": -0.8}, "Ir 5d": {"electrons_per_atom": 7.8, "centre_eV": -3.91, "lower_mark_eV": -6.6, "upper_mark_eV": -0.9}}, "states_at_the_fermi_level_per_eV_per_atom": 0.9, "mean_states_per_eV_per_atom_in_ranges_from_the_fermi_level": {"−1.5 to 0 eV": 1.01, "−0.3 to 0 eV": 0.89, "0 to 0.3 eV": 1.09, "0 to 1.5 eV": 1.08}, "shares_at_the_fermi_level_percent": {"Ir 5d": 54, "Rh 4d": 41, "the rest": 5}, "states_at_the_fermi_level_per_eV_per_atom_of_its_element": {"Rh 4d": 0.84, "Ir 5d": 0.87}}, "structure": {"cell": {"a": 8.115, "c": 3.824}, "sites": [["Rh", "8i", 0.3303, 0, 0], ["Ir", "2a", 0, 0, 0], ["Ir", "8h", 0.3337, 0.3337, 0]], "relaxed_in": "r²SCAN", "starting_structure": "a calculated one from the Alexandria database"}, "ground_state": {"method": "r²SCAN", "program": "our DFT code", "energy_above_hull_meV_per_atom": 2, "magnetic_order": "none"}, "notes_on_the_results": {"notes": ["Within 1.5 eV of the Fermi level the density of states, per eV and atom and averaged over about 0.1 eV, is highest (1.74) at +0.65 eV. It stays above half of that from −0.38 to +1.03 eV. Within 1.5 eV of the Fermi level it is lowest (0.32) at the upper end of that range."]}, "run_times": {"this_property": ["Our DFT code, r²SCAN single point with density of states (9 atoms, 10×10×10 k-mesh, 19×19×19 k-mesh for the density of states): 37 s on 16 vCPUs (AMD EPYC)."]}}